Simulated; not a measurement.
{"formula": "TlI", "space_group": "Fm-3m", "property": "effective masses", "method": {"name": "r²SCAN+rVV10 without spin–orbit coupling or phonons, as the bare bands' conductivity masses, averaged over each edge's carriers at 300 K", "program": "The DFT code and BoltzTraP2 26.3.1", "known_error": "Without spin–orbit coupling, masses in compounds of Tl, Pb, Bi, Po or At can be far off, and in our tests on two lead chalcogenides were about four times the measured ones or more."}, "notes": ["The distance to the next band is the least at one k-point, among the states within 0.1 eV of the edge.", "Spin–orbit coupling on its heavy atoms can change the masses markedly.", "The remaining notes are on the crystal's structure and ground state.", "A real form can lie above another if it is made at high pressure or temperature. DFT can also misrank two forms, as r²SCAN puts rutile above anatase, and hcp Co above bcc.", "Without spin–orbit coupling, the gap in r²SCAN+rVV10 of a halide of Tl or Pb is typically about 10% too narrow.", "With spin–orbit coupling a gap in r²SCAN+rVV10 is usually too narrow, so it needn't be nearer the real one than the gap without."], "values": {"electron_mass_mₑ": 0.31, "electron_density_of_states_mass_mₑ": 0.77, "effective_density_of_conduction_states_at_300_K_per_cm3": 1.7e+19, "conduction_bottom_at": "L", "distance_to_the_next_conduction_band_eV": 1.28, "hole_mass_mₑ": 0.39, "hole_density_of_states_mass_mₑ": 0.98, "effective_density_of_valence_states_at_300_K_per_cm3": 2.4e+19, "valence_top_at": "L", "distance_to_the_next_valence_band_eV": 1.26}, "structure": {"cell": {"a": 6.953}, "sites": [["Tl", "4a", 0, 0, 0], ["I", "4b", 0.5, 0.5, 0.5]], "relaxed_in": "r²SCAN+rVV10", "starting_structure": "a calculated one from the Materials Project"}, "ground_state": {"method": "r²SCAN+rVV10", "program": "dft", "energy_above_hull_meV_per_atom": 20, "magnetic_order": "none"}, "notes_on_the_results": {"notes": ["The remaining notes are on the crystal's structure and ground state.", "The crystal lies 20 meV per atom above another structure of this formula, a measured one (COD 9008981) in space group Cmcm."]}, "run_times": {"this_property": ["r²SCAN+rVV10 single point with band energies, 6 runs (2 atoms, 5×5×5 k-mesh): from 4 s (bands at 44 k-points) to 10 s (bands at 320 k-points) on 4 vCPUs (AMD EPYC), summing to 43 s.", "BoltzTraP2, band interpolation and Boltzmann transport (2 atoms, 2 bands, 260 irreducible k-points): 17 s on 4 vCPUs (AMD EPYC).", "Together these used 4.0 vCPU-minutes."]}}